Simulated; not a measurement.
{"formula": "SmSbO4", "space_group": "P2_1/c", "property": "dielectric response", "method": {"name": "r²SCAN perturbation theory, at 0 K", "program": "our DFT code", "known_error": "In our tests against measurements, in r²SCAN, electronic permittivities of main-group and closed-shell compounds were typically 4% too high (65 crystals), and static ones under 20 were 4% off (85, mostly measured at room temperature); in oxides with 4f in the core, three electronic ones were within 7% and four static ones under 30 were 1 to 22% off."}, "notes": ["The indices and the reflectance, at normal incidence, hold well below the gap and above the vibrations, and the polarisability is by Clausius and Mossotti's relation. A single permittivity is a mean over directions, and the single index and the reflectance follow from the mean electronic permittivity. The principal indices are listed lowest first, and the birefringence is their spread.", "Tensors have x along a and y in the plane of a and b, and a Born tensor is that of the atom at its site's listed position, with a row for each direction of the field. An element's sites are numbered in the structure's order.", "The listed frequencies are harmonic, at Γ and transverse, with each degenerate set given once. Stability away from Γ wasn't calculated.", "The values leave out spin–orbit coupling.", "The remaining notes are on the crystal's structure and ground state.", "Sm is calculated as trivalent, with its 4f electrons held in the core, so their moment and levels are left out. Its PAW file is pslibrary's, regenerated with an added f projector that was set by agreement with VASP.", "Sm's empty 4f level may really lie below the conduction band, and narrow the gap.", "The gap in r²SCAN is usually too narrow, unless a real 4f level lies inside it.", "The ground state's values with spin–orbit coupling are our DFT code's without it, plus the changes that VASP finds in r²SCAN, since our DFT code can't add it with our PAW files that hold 4f electrons in the core."], "caution": "The crystal's structure or ground state is in some doubt; see the notes after the results.", "structure": {"cell": {"a": 7.641, "b": 5.447, "c": 7.596, "beta": 99.67}, "sites": [["Sm", "4e", 0.1478, 0.2251, 0.396], ["Sb", "4e", 0.3368, 0.731, 0.1966], ["O", "4e", 0.1183, 0.5224, 0.1735], ["O", "4e", 0.1742, 0.4996, 0.626], ["O", "4e", 0.3317, 0.6332, 0.9427], ["O", "4e", 0.4373, 0.0909, 0.8013]], "relaxed_in": "r²SCAN", "starting_structure": "a calculated one from the Materials Project"}, "values": {"static_permittivity": 14.7, "electronic_permittivity": 4.11, "ionic_permittivity": 10.6, "refractive_index": 2.03, "principal_refractive_indices": [1.993, 2.036, 2.049], "birefringence": 0.056, "reflectance_below_the_gap": 0.115, "electronic_polarisability_Å3_per_formula_unit": 9.46, "static_permittivity_tensor": [[15.2, 0, 2.0], [0, 15.2, 0], [2.0, 0, 13.8]], "electronic_permittivity_tensor": [[3.99, 0, 0.05], [0, 4.2, 0], [0.05, 0, 4.13]], "born_charges_e": [{"site": "Sm", "mean": 4.0, "tensor": [[3.73, 0.18, -0.04], [0, 4.28, 0.04], [-0.08, 0.03, 4.0]]}, {"site": "Sb", "mean": 4.97, "tensor": [[4.76, -0.2, 0.06], [0.31, 5.02, -0.07], [0.06, 0.57, 5.12]]}, {"site": "O1", "mean": -2.36, "tensor": [[-2.65, 0.02, -0.19], [0.01, -2.37, 0.26], [-0.08, 0.25, -2.06]]}, {"site": "O2", "mean": -2.28, "tensor": [[-1.79, -0.28, -0.05], [-0.29, -2.55, -0.35], [-0.04, -0.39, -2.49]]}, {"site": "O3", "mean": -2.2, "tensor": [[-1.53, -0.36, 0.28], [-0.35, -1.98, -0.14], [0.21, 0.01, -3.1]]}, {"site": "O4", "mean": -2.13, "tensor": [[-2.53, -0.69, -0.07], [-0.53, -2.4, -0.38], [-0.07, -0.37, -1.47]]}], "infrared_active_frequencies_cm-1": [84, 112, 143, 150, 152, 174, 185, 215, 217, 227, 228, 277, 281, 298, 304, 316, 329, 353, 383, 415, 418, 443, 446, 483, 521, 555, 573, 622, 676, 679, 705, 741, 767], "permittivity_that_each_adds": [0.33, 1.96, 0.02, 0.87, 1.34, 0.03, 0.0, 0.03, 0.06, 0.01, 0.22, 0.36, 0.46, 0.21, 0.62, 0.18, 0.0, 1.25, 0.4, 0.48, 0.09, 0.31, 0.4, 0.23, 0.2, 0.19, 0.0, 0.05, 0.18, 0.09, 0.05, 0.02, 0.02], "other_optical_frequencies_cm-1": [66, 96, 103, 109, 137, 143, 149, 160, 174, 188, 192, 232, 235, 275, 282, 296, 318, 339, 364, 372, 378, 385, 436, 440, 468, 469, 498, 533, 548, 561, 613, 662, 684, 686, 725, 764], "highest_polar_longitudinal_frequency_cm-1": 784}, "ground_state": {"method": "r²SCAN", "program": "our DFT code", "energy_above_hull_meV_per_atom": 0, "magnetic_order_without_4f_moments": "none"}, "notes_on_the_results": {"notes": ["Of the 10.6 that the ions add to the mean permittivity, 1.96 comes from the vibration at 112 cm⁻¹ (kinetic energy 46% Sm, 35% O and 20% Sb), 1.34 from that at 152 cm⁻¹ (51% O, 37% Sm and 12% Sb) and 1.25 from that at 353 cm⁻¹ (91% O). The lowest vibration that adds 0.1 or more is at 84 cm⁻¹ (86% Sm and 13% O), and adds 0.33. The polar vibrations' mean frequency, weighted by what each adds and taken over inverse squares, is 174 cm⁻¹.", "The lowest optical vibration's kinetic energy is 79% Sm and 11% Sb, and the highest one's 98% O.", "The structure's symmetry forbids piezoelectricity.", "The remaining notes are on the crystal's structure and ground state.", "Learned potentials relaxed some other structures of this formula and put them higher, and DFT didn't calculate them, so one may still be lower."]}, "run_times": {"this_property": ["Our DFT code, r²SCAN DFPT Γ-point phonons, permittivity and Born charges with their ground state (24 atoms, 32 k-points, 256-point k-mesh for the field's response in a reduced basis): 13 min on 16 vCPUs (AMD EPYC)."]}}